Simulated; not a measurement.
{"material": "amorphous SiO₂/largely crystalline HfO₂ with an oxide layer of 75% In and 25% Ho", "family": "dipole layers between amorphous silica and largely crystalline hafnia", "design": {"dopant": "Ho", "codopant": "In", "share": 75}, "added_cations_1e14_per_cm2": {"Ho": 1.81, "In": 5.44}, "method": "Learned potentials made this structure. NEP89 quenched the two films, and PET-MAD relaxed them, and then, with every mass set to 25 u, melted the middle of the stack at 5000 K, held it at 3200 K for 4.5 ps, cooled it to 1400 K in 9 ps and then to 100 K, and relaxed it. r²SCAN in our DFT code at 500 eV (PAW, Γ point, dipole correction) then relaxed it for up to 12 steps, towards 0.12 eV/Å. Atoms tagged 0 stayed where the potentials put them, and those tagged 2 moved as one body. The undoped stacks' and crystalline oxides' values were calculated beforehand in our DFT code, with the same PAW files. A threshold shift is the vacuum step of a blank, which is the same stack with a layer of HfO₂, less this stack's. The learned potential is poor for open 4f shells, so it melted Y in place of Ho, and only the DFT relaxation tells the two apart. There Ho is trivalent, with its 4f electrons held in the core, so their levels are left out of the gap.", "check_against_measurements": "This method missed its check: for six elements, differences between mean shifts were 0.32 V off, where 0.25 was allowed and predicting no change gives 0.44. That supports a large change's direction, and not its size. The other quantities are unchecked. No measured shift was compared for Ho. No measured shift was compared for In.", "limits": "There is no silicon channel, gate metal or fixed charge, and the layer was put at the interface by hand. The potentials have no explicit long-range electrostatics. PET-MAD's energies favour large dipoles more than r²SCAN's do, so it probably exaggerates differences between layers. The slab's free faces can set its gap. The melt's height is fixed by an assumed volume for each oxide, which the added thickness mostly repeats.", "note": "This is one small glass. Its step scatters from glass to glass by 0.6 to 1.2 V, depending on the layer, so only the mean of many is a prediction. A state's shares are as our DFT code divides it among the atoms, and another division would give other shares.", "caution": "Some of these results are doubtful; see the notes after them.", "zero_of_the_shifts": "The blank only adds HfO₂ to HfO₂, which should shift nothing, yet its vacuum step lies 0.26 ± 0.05 V from that of the stack with no layer, for an unknown cause. So the zero of these shifts is unsure by about that much, and those from the blank were mostly more negative than the measured ones. This layer's mean shift is negative from the blank and positive from the stack with no layer, so the calculation doesn't show which way it moves a threshold.", "threshold_shift_of_all_cells_V": {"mean": -0.193, "standard_error": 0.067, "cells": 126, "mean_from_the_stack_with_no_layer": 0.059}, "r2SCAN": {"vacuum_step_hafnia_less_silica_eV": -0.973, "slab_gap_eV": 3.324, "highest_filled_state_shares": {"Si": 0.0, "O": 0.95, "Hf": 0.04, "In": 0.01, "Ho": 0.0}, "lowest_empty_state_shares": {"Si": 0.05, "O": 0.55, "Hf": 0.02, "In": 0.36, "Ho": 0.02}, "threshold_shift_V": -1.169, "largest_force_left_eV_per_angstrom": 0.106, "dopants": {"Ho": {"effective_coordination_number": 5.14, "oxygen_bond_angstrom": 2.226, "share_of_its_oxygens_on_Si": 0.6, "share_of_its_oxygens_on_Hf": 0.6}, "In": {"effective_coordination_number": 4.58, "oxygen_bond_angstrom": 2.101, "share_of_its_oxygens_on_Si": 0.38, "share_of_its_oxygens_on_Hf": 0.65}}, "Si_O_Si_bridges": 41, "oxygens_on_one_Si": 14, "O_O_bonds": 0}, "structure_from_the_learned_potentials": {"cell_angstrom": [10.5, 10.5, 29.0], "elements": "Si Si O O O Si O Si Si O O Si O O Si O O O O O O Si O O Si Si Si Si O O O Si O O O O Si O Si O O O O O Si O O O Si O O Si O Si O O Si O O O Si O Si O O O O O Si O Si O Hf O Hf O O O O O O O O O Hf Hf Hf Hf O O O O O O O Hf Hf Hf O O O O O Hf Hf O O O O Hf O Hf O O O Hf O Hf Hf O Hf O O Hf O O O O Hf Hf Hf O Hf O O O O O Hf O Hf O O O In In O O Ho O In In O O O O O Ho In O O In O O", "tags": "11010011101110000100101101000010011000100000001101111100010111110011101111111111112121212122211211222122222122221212212212121221212111212111122211111111111111111111", "positions_angstrom": [[10.246, 5.577, 14.121], [5.679, 7.517, 9.407], [6.332, 1.3, 5.128], [3.21, 0.266, 15.326], [5.314, 8.679, 8.336], [4.929, 1.329, 5.982], [3.02, 1.824, 10.636], [9.662, 3.754, 9.629], [0.88, 9.412, 11.563], [9.841, 3.925, 6.855], [10.199, 5.206, 10.151], [8.997, 10.04, 13.0], [9.228, 1.143, 12.82], [1.359, 10.039, 5.375], [8.41, 9.022, 7.322], [3.289, 8.158, 5.555], [5.456, 6.79, 6.351], [5.941, 5.831, 15.052], [3.045, 9.826, 7.568], [9.927, 9.384, 6.893], [4.486, 6.591, 9.946], [8.284, 3.799, 7.317], [0.809, 2.631, 12.166], [8.167, 9.796, 14.349], [10.483, 0.13, 6.02], [10.192, 6.596, 11.058], [7.74, 1.018, 5.902], [6.879, 6.454, 7.046], [4.402, 2.863, 6.062], [0.426, 1.409, 6.89], [0.228, 0.272, 10.84], [3.821, 6.833, 6.334], [3.861, 0.31, 5.292], [2.72, 3.617, 13.431], [8.706, 5.569, 14.66], [8.003, 7.577, 6.717], [0.567, 2.962, 7.281], [3.082, 6.84, 7.812], [10.143, 1.611, 11.58], [7.867, 2.301, 6.889], [8.279, 9.181, 8.914], [9.19, 0.723, 5.149], [6.716, 6.516, 8.665], [3.444, 5.372, 5.708], [4.472, 10.071, 8.341], [1.948, 3.514, 6.707], [4.622, 0.644, 12.393], [4.284, 10.292, 9.902], [2.856, 9.693, 5.937], [8.757, 7.228, 10.726], [9.26, 2.629, 10.709], [3.422, 5.781, 9.027], [6.411, 8.245, 10.627], [4.994, 7.246, 15.208], [8.104, 3.951, 8.909], [0.556, 2.949, 8.899], [3.469, 4.04, 6.657], [0.707, 7.914, 10.866], [7.447, 10.14, 6.684], [10.352, 6.042, 12.57], [0.772, 7.243, 16.457], [2.434, 9.824, 11.724], [1.25, 2.901, 13.785], [0.292, 4.078, 14.327], [3.98, 4.497, 8.162], [5.157, 0.792, 7.515], [2.37, 5.235, 10.117], [8.249, 9.632, 11.625], [3.579, 0.436, 11.201], [7.414, 4.981, 6.621], [7.97, 8.604, 10.428], [5.86, 0.644, 15.495], [7.684, 6.552, 19.828], [4.325, 2.421, 18.327], [7.637, 1.221, 19.734], [0.516, 2.94, 18.24], [5.488, 3.289, 16.164], [4.189, 5.032, 18.04], [9.695, 7.688, 16.71], [1.526, 0.492, 17.919], [4.246, 10.413, 17.962], [9.457, 0.191, 19.567], [2.386, 9.568, 23.863], [7.57, 4.994, 17.372], [2.383, 2.884, 22.338], [0.747, 1.393, 19.636], [5.883, 8.133, 22.343], [4.254, 1.496, 16.49], [4.134, 6.73, 21.857], [5.937, 2.631, 20.207], [9.385, 9.564, 23.868], [7.633, 9.252, 22.051], [2.383, 1.508, 23.81], [9.417, 5.5, 19.51], [2.485, 0.002, 20.096], [4.136, 0.219, 23.435], [9.257, 9.156, 18.264], [7.882, 0.608, 15.905], [2.384, 6.758, 23.813], [0.634, 9.252, 22.048], [0.637, 6.731, 21.857], [5.92, 0.019, 19.92], [0.634, 4.002, 22.045], [5.884, 2.885, 22.338], [7.635, 0.218, 23.436], [2.381, 4.317, 23.864], [7.632, 6.732, 21.857], [2.272, 5.36, 19.84], [4.133, 1.481, 21.854], [7.634, 5.468, 23.437], [0.636, 1.48, 21.852], [9.384, 2.884, 22.337], [7.516, 2.482, 18.15], [5.885, 4.313, 23.867], [5.895, 7.851, 20.165], [4.133, 5.468, 23.439], [7.635, 1.48, 21.853], [5.801, 9.015, 18.425], [0.635, 5.468, 23.436], [9.384, 6.755, 23.811], [2.468, 9.191, 18.524], [4.134, 4.002, 22.05], [2.465, 7.818, 20.215], [9.384, 8.134, 22.342], [4.078, 7.876, 18.329], [4.137, 9.254, 22.046], [9.384, 1.504, 23.806], [3.556, 6.654, 15.547], [2.385, 8.134, 22.341], [4.16, 1.134, 19.85], [0.635, 0.219, 23.434], [7.594, 7.816, 18.23], [4.075, 6.398, 19.696], [5.839, 8.115, 16.345], [5.883, 9.562, 23.872], [7.402, 10.325, 17.845], [9.385, 4.315, 23.865], [2.424, 2.568, 20.151], [5.849, 3.814, 18.41], [1.128, 6.153, 17.627], [0.682, 6.669, 19.691], [5.885, 1.502, 23.805], [7.635, 4.002, 22.048], [5.881, 6.753, 23.813], [2.369, 3.895, 18.29], [7.308, 4.056, 15.399], [9.306, 2.593, 20.226], [5.059, 8.099, 13.849], [7.736, 6.951, 16.158], [0.591, 8.502, 18.778], [2.536, 3.614, 11.251], [4.71, 10.049, 14.052], [1.701, 8.594, 16.476], [0.968, 1.535, 14.479], [6.032, 5.325, 19.758], [9.234, 7.918, 20.236], [9.661, 10.376, 16.632], [3.829, 4.586, 15.328], [9.185, 3.782, 18.393], [2.798, 3.006, 16.329], [10.494, 9.32, 12.966], [1.148, 0.125, 15.893], [0.706, 6.554, 14.979], [8.385, 2.389, 15.395]]}, "structure_after_r2SCAN": {"cell_angstrom": [10.5, 10.5, 29.0], "elements": "Si Si O O O Si O Si Si O O Si O O Si O O O O O O Si O O Si Si Si Si O O O Si O O O O Si O Si O O O O O Si O O O Si O O Si O Si O O Si O O O Si O Si O O O O O Si O Si O Hf O Hf O O O O O O O O O Hf Hf Hf Hf O O O O O O O Hf Hf Hf O O O O O Hf Hf O O O O Hf O Hf O O O Hf O Hf Hf O Hf O O Hf O O O O Hf Hf Hf O Hf O O O O O Hf O Hf O O O In In O O Ho O In In O O O O O Ho In O O In O O", "tags": "11010011101110000100101101000010011000100000001101111100010111110011101111111111112121212122211211222122222122221212212212121221212111212111122211111111111111111111", "positions_angstrom": [[10.403, 5.608, 14.061], [5.688, 7.524, 9.412], [6.332, 1.3, 5.128], [3.375, 0.293, 15.251], [5.314, 8.679, 8.336], [4.929, 1.329, 5.982], [2.997, 1.814, 10.586], [9.665, 3.752, 9.626], [0.932, 9.419, 11.525], [9.841, 3.925, 6.855], [10.2, 5.215, 10.101], [9.074, 10.027, 12.98], [9.308, 1.13, 12.818], [1.359, 10.039, 5.375], [8.41, 9.022, 7.322], [3.289, 8.158, 5.555], [5.456, 6.79, 6.351], [6.118, 5.871, 14.958], [3.045, 9.826, 7.568], [9.927, 9.384, 6.893], [4.496, 6.59, 9.944], [8.284, 3.799, 7.317], [0.845, 2.7, 12.134], [8.267, 9.766, 14.336], [10.483, 0.13, 6.02], [10.247, 6.604, 11.008], [7.74, 1.018, 5.902], [6.879, 6.454, 7.046], [4.402, 2.863, 6.062], [0.426, 1.409, 6.89], [0.288, 0.298, 10.832], [3.821, 6.833, 6.334], [3.861, 0.31, 5.292], [2.825, 3.659, 13.365], [8.864, 5.635, 14.588], [8.003, 7.577, 6.717], [0.567, 2.962, 7.281], [3.082, 6.84, 7.812], [10.201, 1.633, 11.58], [7.867, 2.301, 6.889], [8.279, 9.181, 8.914], [9.19, 0.723, 5.149], [6.716, 6.516, 8.665], [3.444, 5.372, 5.708], [4.472, 10.071, 8.341], [1.948, 3.514, 6.707], [4.64, 0.717, 12.369], [4.321, 10.302, 9.9], [2.856, 9.693, 5.937], [8.792, 7.226, 10.732], [9.28, 2.63, 10.715], [3.428, 5.791, 9.02], [6.436, 8.236, 10.631], [5.174, 7.281, 15.113], [8.104, 3.951, 8.909], [0.556, 2.949, 8.899], [3.469, 4.04, 6.657], [0.738, 7.939, 10.796], [7.447, 10.14, 6.684], [10.491, 6.03, 12.499], [0.954, 7.269, 16.363], [2.485, 9.816, 11.698], [1.365, 2.94, 13.742], [0.423, 4.107, 14.325], [3.98, 4.497, 8.162], [5.157, 0.792, 7.515], [2.353, 5.26, 10.089], [8.303, 9.632, 11.612], [3.6, 0.455, 11.186], [7.414, 4.981, 6.621], [7.995, 8.597, 10.43], [6.036, 0.681, 15.441], [7.885, 6.566, 19.733], [4.523, 2.451, 18.231], [7.829, 1.229, 19.636], [0.712, 2.952, 18.148], [5.647, 3.334, 16.04], [4.394, 5.052, 17.946], [9.877, 7.701, 16.628], [1.734, 0.521, 17.827], [4.438, 10.435, 17.874], [9.662, 0.208, 19.467], [2.597, 9.558, 23.765], [7.741, 5.017, 17.274], [2.595, 2.874, 22.24], [0.94, 1.399, 19.537], [6.094, 8.123, 22.245], [4.417, 1.533, 16.402], [4.345, 6.719, 21.759], [6.15, 2.644, 20.099], [9.596, 9.554, 23.77], [7.844, 9.241, 21.953], [2.594, 1.498, 23.712], [9.618, 5.511, 19.403], [2.685, 0.005, 19.998], [4.347, 0.208, 23.337], [9.457, 9.16, 18.177], [8.058, 0.648, 15.855], [2.595, 6.748, 23.715], [0.845, 9.241, 21.95], [0.848, 6.72, 21.758], [6.111, 0.032, 19.834], [0.845, 3.991, 21.947], [6.095, 2.874, 22.24], [7.846, 0.207, 23.338], [2.593, 4.306, 23.766], [7.843, 6.721, 21.759], [2.475, 5.368, 19.742], [4.344, 1.47, 21.756], [7.846, 5.458, 23.338], [0.848, 1.469, 21.754], [9.595, 2.873, 22.239], [7.714, 2.486, 18.034], [6.096, 4.302, 23.769], [6.105, 7.859, 20.074], [4.345, 5.458, 23.34], [7.846, 1.469, 21.755], [5.996, 9.037, 18.344], [0.846, 5.457, 23.337], [9.596, 6.744, 23.712], [2.67, 9.198, 18.426], [4.346, 3.992, 21.952], [2.672, 7.818, 20.112], [9.595, 8.123, 22.244], [4.286, 7.89, 18.243], [4.348, 9.244, 21.948], [9.595, 1.493, 23.708], [3.737, 6.682, 15.447], [2.596, 8.124, 22.242], [4.348, 1.149, 19.749], [0.846, 0.208, 23.336], [7.784, 7.836, 18.138], [4.281, 6.408, 19.602], [6.025, 8.145, 16.251], [6.095, 9.552, 23.774], [7.603, 10.344, 17.785], [9.596, 4.304, 23.767], [2.632, 2.575, 20.049], [6.052, 3.843, 18.312], [1.323, 6.181, 17.529], [0.886, 6.675, 19.595], [6.096, 1.492, 23.707], [7.846, 3.992, 21.95], [6.092, 6.743, 23.715], [2.567, 3.91, 18.192], [7.475, 4.094, 15.284], [9.5, 2.606, 20.122], [5.234, 8.141, 13.755], [7.898, 6.97, 16.094], [0.792, 8.519, 18.7], [2.582, 3.624, 11.197], [4.897, 10.084, 13.995], [1.878, 8.62, 16.388], [1.121, 1.541, 14.379], [6.238, 5.338, 19.664], [9.431, 7.924, 20.133], [9.844, 10.405, 16.545], [4.009, 4.62, 15.21], [9.38, 3.789, 18.296], [2.976, 3.058, 16.228], [10.562, 9.302, 12.932], [1.32, 0.15, 15.812], [0.882, 6.594, 14.88], [8.537, 2.414, 15.295]]}, "notes_on_the_results": {"known_limit": "Where our DFT code holds a lanthanide's 4f shell in the core, it uses pslibrary's PAW files with an added f projector. That projector was set by agreement with VASP, so a repeat in VASP isn't wholly independent. "}, "run_times": ["melt and quench of 2 cells with the learned potential PET-MAD, 64 runs (164 atoms): 1,989 to 6,169 s each on 4 vCPUs (AMD EPYC, Intel Xeon).", "r²SCAN relaxation in our DFT code, 128 runs (164 atoms): 141 to 1,187 s each on 16 vCPUs (AMD EPYC, Intel Xeon).", "HSE06 single point in our DFT code, 4 runs (164 atoms): 423 to 1,317 s each on 16 vCPUs (AMD EPYC, Intel Xeon)."]}